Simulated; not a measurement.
{"formula": "La2MnC2", "space_group": "C2/m", "property": "Bader charges", "method": {"name": "r²SCAN, with Bader's analysis of the density", "program": "our DFT code", "known_error": "In our tests on over 100 crystals, our DFT code's and VASP's mean charges of an element differed by 0.01 e in the median, and by about 0.3 e at most, in perchlorates, where our DFT code's match a calculation with all the electrons."}, "notes": ["Sites are numbered by element in the order of the structure's list, and are given only where an element's atoms differ by 0.05 e or more.", "A Bader charge is not an oxidation state: in a salt it's usually smaller, and in an alloy it also counts how the atoms share the space.", "Our own script averages the atoms' charges, and gives any maximum of the density on a bond between two like atoms of a non-metal or metalloid to those atoms.", "Electrons between the atoms, as in an electride, count as an atom's unless the density has a maximum there.", "The remaining notes are on the crystal's structure and ground state.", "r²SCAN can give a metal moments that are too large, or that the real one lacks, and can choose the wrong order."], "values": {"mean_charges_e": {"La": 1.44, "Mn": 0.45, "C": -1.67}, "charges_of_unlike_sites_e": {"La1": 1.38, "La2": 1.5, "C1": -1.71, "C2": -1.62}, "mean_basin_volumes_Å3": {"La": 22.1, "Mn": 14.9, "C": 16.0}}, "structure": {"cell": {"a": 11.474, "b": 5.485, "c": 6.822, "beta": 121.91}, "sites": [["La", "4i", 0.0394, 0, 0.2919], ["La", "4i", 0.3141, 0, 0.8642], ["Mn", "4i", 0.3721, 0, 0.3707], ["C", "4i", 0.1935, 0, 0.1341], ["C", "4i", 0.4942, 0, 0.7058]], "relaxed_in": "r²SCAN", "starting_structure": "a calculated one from the Alexandria database"}, "ground_state": {"method": "r²SCAN", "program": "our DFT code", "energy_above_hull_meV_per_atom": 95, "magnetic_order": "antiferromagnetic"}, "run_times": {"this_property": ["Our DFT code, r²SCAN single point with Bader charges (20 atoms, 252 k-points, spin-polarised): 83 s on 16 vCPUs (AMD EPYC)."]}}